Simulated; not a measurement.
{"material": "amorphous Zr₀.₈Hf₀.₂O₂ on InAs", "family": "amorphous insulators on silicon, germanium and other cubic channels", "design": {"channel": "InAs", "host": "Zr", "guest": "Hf", "share": 0.2, "nitrogen": 0}, "what": "one periodic stack of amorphous Zr₀.₈Hf₀.₂O₂ and InAs(001), with two interfaces", "formula": "Hf10In48Zr40As40O112", "method": "A stack is periodic, with two abrupt interfaces on InAs(001), and has no native oxide, interlayer, hydrogen or fixed charge. Both of the channel's faces end in In. The insulator has just enough extra anions to take the electrons of the faces' cut bonds. The insulator was melted and quenched between the faces by the learned potential PET-MAD, with every mass set to 25 u, under restraints that keep the channel whole, its back bonds free of anions, the anions apart and the film unpolarised. Then r²SCAN relaxed it for up to about eight steps at one k-point, with the channel's inner planes held, and lined up the two sides by the potentials at their atoms. The insulator's edges are medians over 6 cells of the glass alone, which PET-MAD quenched and r²SCAN relaxed. They are from PBE0 with 1/ε∞ of exact exchange, in one snapshot of PET-MAD's zero-point and 300 K vibrations. The channel's edges are HSE06's at r²SCAN's lattice, with the valence edge raised as spin–orbit coupling raises r²SCAN's. The code is our DFT code, but for the channel's lattice and spin–orbit shift and the glass's ε∞, which are VASP's.", "check_against_measurements": {"summary": "This method failed its check, against internal photoemission from one group on 12 channels and photoemission from seven groups on silicon. Between channels, a change in the insulator's conduction edge over the channel's valence edge was 0.68 eV off (root mean square), where 0.5 was allowed and predicting no change gives 0.70. A change of insulator was 0.69 eV off for electrons, against 0.64, and 0.87 for holes, against 0.92. Without silica, both were about twice as far off as predicting no change. Against internal photoemission, the conduction edges of insulators other than silica lay 0.5 eV too low on silicon, on average, and 0.5 eV too high on germanium. Barriers for holes were 0.7 eV too high on average, and Al₂O₃'s and HfO₂'s on silicon 0.9 to 2.3 eV too high. Nine of the alloy channels weren't compared, SiGe among them. The channel's gap, which the barrier for electrons subtracts, is unchecked, as are the density, the permittivity and the bonds.", "properties": {}}, "caveats": ["The potential feels no long-range field, and it sets where the ions near the interface end up, and so the interface's dipole. Melting eight pairs again in r²SCAN moved their mean barriers by up to 0.7 eV, and the standard errors leave that out.", "A stack has a gap if r²SCAN gives it over 0.3 eV at its one k-point. The others are averaged in, and the mean is unsound if they are the majority.", "By our own rule, a cell is partly crystallised if its cations' strongest Bragg peak is over half a perfect crystal's. Glassy ones have 0.15 to 0.4 of it, and some lie between.", "The hybrid's gaps of these glasses can miss those of real films by about 2 eV either way. Silica's is 9.9 eV against a measured 8.9 (Afanas'ev and Stesmans, 2000)."], "this_stack": {"electron_barrier_ev": 2.727, "hole_barrier_ev": 2.562, "r2scan_gap_at_one_k_point_ev": 1.077}, "mean_of_all_stacks": {"electron_barrier_ev": 2.753, "hole_barrier_ev": 2.535, "percent_with_a_gap": 100.0}, "partly_crystallised": false, "strongest_bragg_peak_of_the_cations": 0.247, "mean_atom_of_the_channel_faces": {"bonds_to_insulator_anions": 2.375, "bonds_to_insulator_cations": 0.125, "bonds_along_the_face": 0.0, "share_with_under_four_bonds": 0.0}, "largest_force_left_ev_angstrom": 0.34, "quench_ps": 13.8, "structure_from_learned_potential": {"lattice_angstrom": [[12.219, 0.0, 0.0], [0.0, 12.219, 0.0], [0.0, 0.0, 32.007]], "sites_fractional": [["In", 0.0299, 0.0223, 0.4687], ["In", 0.2636, 0.2435, 0.4727], ["In", 0.0052, 0.48, 0.479], ["In", 0.2842, 0.8133, 0.4878], ["In", 0.5366, 0.018, 0.4851], ["In", 0.7753, 0.2541, 0.4837], ["In", 0.4843, 0.4777, 0.4662], ["In", 0.7452, 0.7631, 0.4849], ["As", 0.1343, 0.3712, 0.4281], ["As", 0.3922, 0.1139, 0.4311], ["As", 0.1398, 0.8724, 0.4283], ["As", 0.3687, 0.6366, 0.4335], ["As", 0.6429, 0.3694, 0.4303], ["As", 0.8823, 0.1319, 0.4286], ["As", 0.6315, 0.8791, 0.4311], ["As", 0.8748, 0.6229, 0.4372], ["In", 0.0049, 0.2539, 0.3802], ["In", 0.2574, 0.0044, 0.3809], ["In", 0.9983, 0.7452, 0.3842], ["In", 0.255, 0.5071, 0.3824], ["In", 0.5056, 0.2501, 0.383], ["In", 0.7547, 0.0024, 0.3822], ["In", 0.5017, 0.7493, 0.3837], ["In", 0.7554, 0.5056, 0.3831], ["As", 0.125, 0.125, 0.334], ["As", 0.375, 0.375, 0.334], ["As", 0.125, 0.625, 0.334], ["As", 0.375, 0.875, 0.334], ["As", 0.625, 0.125, 0.334], ["As", 0.875, 0.375, 0.334], ["As", 0.625, 0.625, 0.334], ["As", 0.875, 0.875, 0.334], ["In", 0.0, 0.0, 0.2863], ["In", 0.25, 0.25, 0.2863], ["In", 0.0, 0.5, 0.2863], ["In", 0.25, 0.75, 0.2863], ["In", 0.5, 0.0, 0.2863], ["In", 0.75, 0.25, 0.2863], ["In", 0.5, 0.5, 0.2863], ["In", 0.75, 0.75, 0.2863], ["As", 0.125, 0.375, 0.2386], ["As", 0.375, 0.125, 0.2386], ["As", 0.125, 0.875, 0.2386], ["As", 0.375, 0.625, 0.2386], ["As", 0.625, 0.375, 0.2386], ["As", 0.875, 0.125, 0.2386], ["As", 0.625, 0.875, 0.2386], ["As", 0.875, 0.625, 0.2386], ["In", 0.0, 0.25, 0.1909], ["In", 0.25, 0.0, 0.1909], ["In", 0.0, 0.75, 0.1909], ["In", 0.25, 0.5, 0.1909], ["In", 0.5, 0.25, 0.1909], ["In", 0.75, 0.0, 0.1909], ["In", 0.5, 0.75, 0.1909], ["In", 0.75, 0.5, 0.1909], ["As", 0.125, 0.125, 0.1432], ["As", 0.375, 0.375, 0.1432], ["As", 0.125, 0.625, 0.1432], ["As", 0.375, 0.875, 0.1432], ["As", 0.625, 0.125, 0.1432], ["As", 0.875, 0.375, 0.1432], ["As", 0.625, 0.625, 0.1432], ["As", 0.875, 0.875, 0.1432], ["In", 0.9978, 0.999, 0.0946], ["In", 0.2542, 0.2453, 0.0945], ["In", 0.9951, 0.4981, 0.0909], ["In", 0.2507, 0.7442, 0.0973], ["In", 0.501, 0.0003, 0.0969], ["In", 0.7579, 0.2521, 0.093], ["In", 0.5022, 0.4979, 0.0965], ["In", 0.7505, 0.7521, 0.0929], ["As", 0.1217, 0.358, 0.0452], ["As", 0.3843, 0.1204, 0.0458], ["As", 0.1116, 0.8538, 0.0498], ["As", 0.3634, 0.6093, 0.0517], ["As", 0.6375, 0.3911, 0.0467], ["As", 0.8816, 0.1248, 0.0427], ["As", 0.6196, 0.8807, 0.0464], ["As", 0.8681, 0.6318, 0.0374], ["In", 0.0508, 0.1943, 0.994], ["In", 0.2704, 0.9555, 0.013], ["In", 0.0099, 0.7394, 0.9882], ["In", 0.2459, 0.4827, 0.998], ["In", 0.5094, 0.2664, 0.0027], ["In", 0.7251, 0.0287, 0.9991], ["In", 0.4812, 0.7471, 0.0097], ["In", 0.7067, 0.5474, 0.9893], ["Hf", 0.6572, 0.0526, 0.6717], ["O", 0.1466, 0.2812, 0.6583], ["Zr", 0.3816, 0.5416, 0.6328], ["Zr", 0.1076, 0.5498, 0.8179], ["O", 0.5465, 0.1734, 0.8821], ["Hf", 0.8353, 0.8623, 0.9058], ["O", 0.977, 0.5584, 0.6233], ["O", 0.6303, 0.7276, 0.5399], ["Zr", 0.9544, 0.2739, 0.5669], ["Zr", 0.7769, 0.1712, 0.7675], ["O", 0.2636, 0.1366, 0.8971], ["Zr", 0.7562, 0.9267, 0.8141], ["Zr", 0.2947, 0.7267, 0.9269], ["O", 0.0055, 0.1256, 0.5898], ["Hf", 0.4282, 0.4388, 0.9268], ["O", 0.6665, 0.6851, 0.7067], ["O", 0.7119, 0.3632, 0.8702], ["O", 0.4965, 0.0926, 0.6538], ["O", 0.3517, 0.387, 0.6618], ["O", 0.9137, 0.362, 0.5121], ["Zr", 0.5172, 0.993, 0.7877], ["O", 0.3416, 0.4337, 0.7406], ["O", 0.7613, 0.7759, 0.776], ["O", 0.1052, 0.6881, 0.5796], ["Zr", 0.4765, 0.362, 0.5558], ["O", 0.8996, 0.9244, 0.6848], ["Hf", 0.3996, 0.0783, 0.7086], ["O", 0.3594, 0.9041, 0.5942], ["Zr", 0.621, 0.5806, 0.5765], ["Hf", 0.0441, 0.2515, 0.7929], ["O", 0.0031, 0.4142, 0.7966], ["O", 0.815, 0.5743, 0.7654], ["O", 0.3028, 0.0094, 0.6639], ["O", 0.5558, 0.0373, 0.7266], ["O", 0.3763, 0.955, 0.7527], ["O", 0.5166, 0.5223, 0.8851], ["O", 0.8851, 0.2991, 0.6253], ["O", 0.0483, 0.2325, 0.8558], ["O", 0.8195, 0.4512, 0.6883], ["O", 0.704, 0.3093, 0.7842], ["Zr", 0.2008, 0.4178, 0.6979], ["Hf", 0.5849, 0.6643, 0.9036], ["O", 0.2536, 0.5551, 0.796], ["Zr", 0.3989, 0.0782, 0.6034], ["O", 0.6673, 0.0726, 0.7988], ["O", 0.932, 0.4771, 0.9182], ["O", 0.2806, 0.1363, 0.7487], ["O", 0.0323, 0.4265, 0.6959], ["O", 0.2745, 0.7465, 0.7514], ["Zr", 0.6995, 0.3279, 0.6226], ["O", 0.7251, 0.5642, 0.9235], ["Zr", 0.8107, 0.5004, 0.8777], ["Zr", 0.0776, 0.8158, 0.8662], ["Zr", 0.9844, 0.2676, 0.6768], ["O", 0.1133, 0.3247, 0.5664], ["Zr", 0.8331, 0.5708, 0.6465], ["O", 0.6313, 0.1553, 0.9726], ["O", 0.2806, 0.6758, 0.6217], ["O", 0.2408, 0.2501, 0.8262], ["O", 0.8201, 0.1976, 0.9158], ["O", 0.0244, 0.597, 0.7584], ["O", 0.3275, 0.4609, 0.5726], ["O", 0.1636, 0.3194, 0.7495], ["O", 0.8504, 0.9973, 0.7676], ["O", 0.3255, 0.5661, 0.9429], ["O", 0.0581, 0.1818, 0.9285], ["O", 0.1581, 0.0508, 0.9787], ["Zr", 0.5749, 0.7604, 0.659], ["Hf", 0.0831, 0.5312, 0.9192], ["Zr", 0.6071, 0.3969, 0.8186], ["O", 0.3429, 0.8194, 0.9793], ["Zr", 0.9457, 0.9937, 0.6293], ["Zr", 0.2312, 0.0021, 0.7847], ["O", 0.9275, 0.272, 0.7395], ["O", 0.0784, 0.093, 0.7749], ["O", 0.5537, 0.5032, 0.5265], ["O", 0.3955, 0.3436, 0.4989], ["O", 0.2405, 0.1307, 0.5902], ["Hf", 0.3569, 0.6106, 0.7508], ["O", 0.424, 0.8064, 0.6746], ["O", 0.7993, 0.9995, 0.8686], ["O", 0.1934, 0.5865, 0.703], ["O", 0.1375, 0.778, 0.6731], ["Zr", 0.9181, 0.462, 0.7418], ["O", 0.4955, 0.6708, 0.6064], ["O", 0.1752, 0.885, 0.5321], ["Zr", 0.1215, 0.737, 0.7365], ["O", 0.5089, 0.0625, 0.5587], ["O", 0.8942, 0.6842, 0.6857], ["O", 0.7565, 0.1387, 0.706], ["O", 0.5979, 0.8757, 0.8123], ["O", 0.9094, 0.8346, 0.6058], ["O", 0.9688, 0.7705, 0.9245], ["Zr", 0.994, 0.9882, 0.7345], ["Zr", 0.661, 0.2393, 0.9165], ["O", 0.9605, 0.8124, 0.7487], ["O", 0.5735, 0.6512, 0.9673], ["O", 0.6946, 0.9445, 0.5362], ["O", 0.4578, 0.3086, 0.8157], ["O", 0.8588, 0.7706, 0.5337], ["O", 0.1707, 0.9351, 0.8385], ["Zr", 0.0141, 0.8197, 0.557], ["O", 0.9302, 0.5897, 0.8449], ["Zr", 0.8094, 0.7998, 0.7115], ["O", 0.3431, 0.3335, 0.8944], ["Zr", 0.2855, 0.8494, 0.6487], ["Hf", 0.1157, 0.6293, 0.6416], ["O", 0.7822, 0.9972, 0.6095], ["O", 0.8207, 0.1897, 0.5445], ["O", 0.0016, 0.1006, 0.682], ["Zr", 0.1345, 0.0403, 0.557], ["O", 0.5719, 0.4694, 0.7578], ["Zr", 0.9085, 0.6978, 0.7965], ["O", 0.6124, 0.3475, 0.6722], ["O", 0.8905, 0.1793, 0.8153], ["O", 0.3846, 0.3798, 0.9852], ["Zr", 0.921, 0.1305, 0.8772], ["Zr", 0.2297, 0.5952, 0.5538], ["O", 0.6788, 0.5529, 0.8281], ["Zr", 0.6427, 0.6243, 0.7676], ["O", 0.4369, 0.884, 0.5061], ["O", 0.3923, 0.0613, 0.8221], ["O", 0.523, 0.4648, 0.6072], ["O", 0.448, 0.5676, 0.6908], ["O", 0.3954, 0.2539, 0.5924], ["O", 0.084, 0.7266, 0.8109], ["O", 0.136, 0.559, 0.5083], ["O", 0.7994, 0.9273, 0.9584], ["O", 0.9843, 0.9692, 0.529], ["O", 0.7452, 0.4831, 0.5982], ["O", 0.3444, 0.7024, 0.5363], ["Zr", 0.3966, 0.1941, 0.8601], ["O", 0.9047, 0.8253, 0.8416], ["O", 0.1487, 0.1274, 0.5012], ["Zr", 0.1711, 0.2921, 0.893], ["O", 0.0892, 0.9295, 0.605], ["O", 0.6813, 0.1634, 0.6236], ["O", 0.7151, 0.6906, 0.6198], ["O", 0.4902, 0.6704, 0.7762], ["O", 0.6804, 0.8861, 0.6808], ["O", 0.1249, 0.6174, 0.972], ["O", 0.1429, 0.9134, 0.7425], ["O", 0.0042, 0.9832, 0.8933], ["O", 0.644, 0.1439, 0.4993], ["O", 0.1908, 0.8634, 0.9169], ["Zr", 0.7495, 0.8409, 0.5811], ["Hf", 0.4907, 0.3958, 0.7065], ["Zr", 0.3192, 0.2866, 0.7724], ["O", 0.5854, 0.8648, 0.6066], ["O", 0.6227, 0.2924, 0.5669], ["Zr", 0.683, 0.1012, 0.5614], ["O", 0.1563, 0.6645, 0.8851], ["O", 0.443, 0.2451, 0.7259], ["O", 0.1956, 0.4865, 0.6301], ["O", 0.4379, 0.7416, 0.9017], ["Zr", 0.1534, 0.0274, 0.9169], ["O", 0.7059, 0.7731, 0.8895], ["Zr", 0.237, 0.3155, 0.6053], ["O", 0.5699, 0.3567, 0.9443], ["O", 0.1536, 0.3969, 0.9442], ["O", 0.1336, 0.4454, 0.8671], ["Zr", 0.4743, 0.8113, 0.5613]]}, "structure_after_r2scan": {"lattice_angstrom": [[12.219, 0.0, 0.0], [0.0, 12.219, 0.0], [0.0, 0.0, 32.007]], "sites_fractional": [["In", 0.0256, 0.0316, 0.4693], ["In", 0.2632, 0.2427, 0.4732], ["In", 0.9979, 0.4722, 0.4768], ["In", 0.2694, 0.8205, 0.4923], ["In", 0.5429, 0.0014, 0.4867], ["In", 0.7568, 0.2556, 0.4863], ["In", 0.4755, 0.4793, 0.4692], ["In", 0.7477, 0.7452, 0.482], ["As", 0.134, 0.3687, 0.4276], ["As", 0.3927, 0.1092, 0.4331], ["As", 0.1343, 0.8771, 0.43], ["As", 0.3622, 0.6385, 0.4357], ["As", 0.6327, 0.372, 0.4316], ["As", 0.8716, 0.1361, 0.4303], ["As", 0.6321, 0.8692, 0.4304], ["As", 0.8749, 0.6161, 0.4344], ["In", 0.001, 0.251, 0.3812], ["In", 0.2572, 0.0047, 0.3822], ["In", 0.999, 0.7465, 0.3844], ["In", 0.2547, 0.5073, 0.3831], ["In", 0.5017, 0.247, 0.3841], ["In", 0.7521, 0.0004, 0.3829], ["In", 0.4971, 0.7452, 0.3841], ["In", 0.7497, 0.5004, 0.3826], ["As", 0.125, 0.125, 0.334], ["As", 0.375, 0.375, 0.334], ["As", 0.125, 0.625, 0.334], ["As", 0.375, 0.875, 0.334], ["As", 0.625, 0.125, 0.334], ["As", 0.875, 0.375, 0.334], ["As", 0.625, 0.625, 0.334], ["As", 0.875, 0.875, 0.334], ["In", 0.0, 0.0, 0.2863], ["In", 0.25, 0.25, 0.2863], ["In", 0.0, 0.5, 0.2863], ["In", 0.25, 0.75, 0.2863], ["In", 0.5, 0.0, 0.2863], ["In", 0.75, 0.25, 0.2863], ["In", 0.5, 0.5, 0.2863], ["In", 0.75, 0.75, 0.2863], ["As", 0.125, 0.375, 0.2386], ["As", 0.375, 0.125, 0.2386], ["As", 0.125, 0.875, 0.2386], ["As", 0.375, 0.625, 0.2386], ["As", 0.625, 0.375, 0.2386], ["As", 0.875, 0.125, 0.2386], ["As", 0.625, 0.875, 0.2386], ["As", 0.875, 0.625, 0.2386], ["In", 0.0, 0.25, 0.1909], ["In", 0.25, 0.0, 0.1909], ["In", 0.0, 0.75, 0.1909], ["In", 0.25, 0.5, 0.1909], ["In", 0.5, 0.25, 0.1909], ["In", 0.75, 0.0, 0.1909], ["In", 0.5, 0.75, 0.1909], ["In", 0.75, 0.5, 0.1909], ["As", 0.125, 0.125, 0.1432], ["As", 0.375, 0.375, 0.1432], ["As", 0.125, 0.625, 0.1432], ["As", 0.375, 0.875, 0.1432], ["As", 0.625, 0.125, 0.1432], ["As", 0.875, 0.375, 0.1432], ["As", 0.625, 0.625, 0.1432], ["As", 0.875, 0.875, 0.1432], ["In", 0.9949, 0.0025, 0.0945], ["In", 0.25, 0.2487, 0.0946], ["In", 0.9898, 0.5018, 0.0899], ["In", 0.2462, 0.7493, 0.0966], ["In", 0.4991, 0.0003, 0.0959], ["In", 0.7544, 0.2547, 0.0947], ["In", 0.4986, 0.5016, 0.097], ["In", 0.7489, 0.7527, 0.0912], ["As", 0.1197, 0.3631, 0.0445], ["As", 0.3787, 0.1224, 0.0457], ["As", 0.1079, 0.8597, 0.0486], ["As", 0.3633, 0.6173, 0.0511], ["As", 0.6394, 0.3977, 0.05], ["As", 0.881, 0.1344, 0.0439], ["As", 0.6171, 0.883, 0.0433], ["As", 0.8554, 0.6279, 0.0339], ["In", 0.0497, 0.1999, 0.9935], ["In", 0.2648, 0.9601, 0.0101], ["In", 0.998, 0.7489, 0.9883], ["In", 0.2458, 0.4912, 0.9984], ["In", 0.5052, 0.2747, 0.0089], ["In", 0.7159, 0.049, 0.0017], ["In", 0.4795, 0.7472, 0.0044], ["In", 0.6848, 0.5407, 0.9828], ["Hf", 0.6314, 0.0781, 0.6808], ["O", 0.1275, 0.3138, 0.6631], ["Zr", 0.3613, 0.5659, 0.6335], ["Zr", 0.0898, 0.5788, 0.8202], ["O", 0.5561, 0.2201, 0.8865], ["Hf", 0.8263, 0.89, 0.9088], ["O", 0.9642, 0.5738, 0.6277], ["O", 0.6511, 0.7165, 0.5374], ["Zr", 0.9335, 0.2895, 0.5691], ["Zr", 0.7576, 0.205, 0.7739], ["O", 0.2669, 0.1604, 0.9014], ["Zr", 0.7475, 0.9557, 0.8173], ["Zr", 0.2925, 0.7421, 0.9234], ["O", 0.9873, 0.1438, 0.5892], ["Hf", 0.4388, 0.4708, 0.9318], ["O", 0.6502, 0.7164, 0.7107], ["O", 0.7156, 0.401, 0.8705], ["O", 0.4756, 0.1258, 0.6628], ["O", 0.3278, 0.4213, 0.6674], ["O", 0.9022, 0.3628, 0.5108], ["Zr", 0.5025, 0.0095, 0.7953], ["O", 0.3303, 0.4702, 0.7472], ["O", 0.7495, 0.8084, 0.7759], ["O", 0.0913, 0.7078, 0.5818], ["Zr", 0.4562, 0.373, 0.5605], ["O", 0.8847, 0.9506, 0.6848], ["Hf", 0.382, 0.1074, 0.7173], ["O", 0.3283, 0.9298, 0.6047], ["Zr", 0.6055, 0.5929, 0.578], ["Hf", 0.0204, 0.2789, 0.795], ["O", 0.9774, 0.4402, 0.8029], ["O", 0.7926, 0.5996, 0.773], ["O", 0.2851, 0.0338, 0.6748], ["O", 0.5345, 0.058, 0.7345], ["O", 0.3543, 0.9819, 0.762], ["O", 0.5147, 0.5201, 0.8791], ["O", 0.8667, 0.317, 0.6285], ["O", 0.0547, 0.2417, 0.8549], ["O", 0.8044, 0.4689, 0.6924], ["O", 0.6933, 0.3467, 0.7881], ["Zr", 0.1805, 0.4421, 0.7056], ["Hf", 0.587, 0.6792, 0.893], ["O", 0.2197, 0.6269, 0.7864], ["Zr", 0.3737, 0.1004, 0.6134], ["O", 0.6531, 0.0948, 0.8031], ["O", 0.933, 0.4981, 0.92], ["O", 0.2694, 0.1697, 0.7585], ["O", 0.014, 0.4445, 0.7052], ["O", 0.275, 0.7808, 0.7274], ["Zr", 0.6819, 0.3366, 0.627], ["O", 0.7268, 0.5982, 0.9211], ["Zr", 0.8188, 0.5287, 0.8789], ["Zr", 0.0628, 0.8367, 0.8699], ["Zr", 0.9624, 0.2926, 0.6806], ["O", 0.0916, 0.3486, 0.57], ["Zr", 0.8176, 0.584, 0.6479], ["O", 0.6293, 0.1822, 0.9739], ["O", 0.2691, 0.7141, 0.6346], ["O", 0.2555, 0.2819, 0.8349], ["O", 0.8265, 0.2312, 0.9198], ["O", 0.002, 0.6212, 0.7623], ["O", 0.3116, 0.4702, 0.5735], ["O", 0.1534, 0.3561, 0.7608], ["O", 0.8432, 0.0252, 0.7707], ["O", 0.3164, 0.5817, 0.9417], ["O", 0.0581, 0.1983, 0.928], ["O", 0.1568, 0.0606, 0.9769], ["Zr", 0.5676, 0.78, 0.6589], ["Hf", 0.0857, 0.5484, 0.9204], ["Zr", 0.592, 0.4374, 0.8242], ["O", 0.3449, 0.8286, 0.9755], ["Zr", 0.9208, 0.0116, 0.6269], ["Zr", 0.2093, 0.0333, 0.7902], ["O", 0.9044, 0.2961, 0.7445], ["O", 0.0623, 0.1229, 0.7747], ["O", 0.5407, 0.5053, 0.5294], ["O", 0.3854, 0.3474, 0.5017], ["O", 0.2176, 0.1531, 0.5952], ["Hf", 0.3507, 0.6464, 0.7473], ["O", 0.4324, 0.8456, 0.677], ["O", 0.7925, 0.0286, 0.8721], ["O", 0.1647, 0.6053, 0.7033], ["O", 0.1044, 0.8041, 0.6797], ["Zr", 0.8914, 0.4847, 0.7472], ["O", 0.4773, 0.6876, 0.607], ["O", 0.1631, 0.9022, 0.5347], ["Zr", 0.1117, 0.7543, 0.7425], ["O", 0.4892, 0.0779, 0.5724], ["O", 0.8696, 0.7023, 0.6868], ["O", 0.7297, 0.1657, 0.7142], ["O", 0.5924, 0.8938, 0.8179], ["O", 0.8888, 0.8467, 0.6048], ["O", 0.9595, 0.7906, 0.9242], ["Zr", 0.9796, 0.0115, 0.7354], ["Zr", 0.6708, 0.2782, 0.9213], ["O", 0.9469, 0.833, 0.7478], ["O", 0.545, 0.6347, 0.959], ["O", 0.6648, 0.9567, 0.5337], ["O", 0.4581, 0.3386, 0.8191], ["O", 0.8559, 0.7938, 0.5289], ["O", 0.1595, 0.9713, 0.8458], ["Zr", 0.0017, 0.8392, 0.5574], ["O", 0.9318, 0.6241, 0.8469], ["Zr", 0.7961, 0.8255, 0.7111], ["O", 0.3486, 0.3591, 0.9029], ["Zr", 0.2723, 0.8642, 0.6679], ["Hf", 0.0964, 0.6615, 0.6443], ["O", 0.7716, 0.0094, 0.5987], ["O", 0.7921, 0.2131, 0.5496], ["O", 0.9808, 0.1295, 0.6847], ["Zr", 0.1221, 0.0572, 0.5595], ["O", 0.5572, 0.509, 0.7632], ["Zr", 0.8934, 0.7293, 0.7971], ["O", 0.5938, 0.3697, 0.676], ["O", 0.8754, 0.2088, 0.8213], ["O", 0.3957, 0.3967, 0.9875], ["Zr", 0.9191, 0.1533, 0.8806], ["Zr", 0.198, 0.5949, 0.5566], ["O", 0.6574, 0.6175, 0.8359], ["Zr", 0.6266, 0.6689, 0.7722], ["O", 0.4203, 0.8915, 0.5135], ["O", 0.3973, 0.0881, 0.8322], ["O", 0.5006, 0.4826, 0.6101], ["O", 0.4365, 0.5963, 0.6915], ["O", 0.3726, 0.2738, 0.6004], ["O", 0.0685, 0.7628, 0.8118], ["O", 0.1133, 0.5647, 0.5086], ["O", 0.8012, 0.9557, 0.9615], ["O", 0.9746, 0.9897, 0.5291], ["O", 0.726, 0.492, 0.6018], ["O", 0.3121, 0.7103, 0.5425], ["Zr", 0.4027, 0.2257, 0.8664], ["O", 0.888, 0.8512, 0.8436], ["O", 0.144, 0.1364, 0.5022], ["Zr", 0.1749, 0.3114, 0.8938], ["O", 0.0638, 0.9491, 0.6054], ["O", 0.6758, 0.1696, 0.6308], ["O", 0.7004, 0.7019, 0.6211], ["O", 0.4702, 0.711, 0.778], ["O", 0.6679, 0.9143, 0.679], ["O", 0.1208, 0.6373, 0.9715], ["O", 0.1282, 0.9333, 0.7511], ["O", 0.9957, 0.0011, 0.8965], ["O", 0.6211, 0.151, 0.5024], ["O", 0.1853, 0.8777, 0.9173], ["Zr", 0.7336, 0.8482, 0.5752], ["Hf", 0.4769, 0.4277, 0.7103], ["Zr", 0.315, 0.3203, 0.7792], ["O", 0.5708, 0.8704, 0.6026], ["O", 0.5979, 0.297, 0.5747], ["Zr", 0.6575, 0.1116, 0.5653], ["O", 0.1465, 0.6823, 0.883], ["O", 0.4274, 0.2788, 0.7305], ["O", 0.182, 0.5257, 0.6239], ["O", 0.4323, 0.7465, 0.8947], ["Zr", 0.1534, 0.0453, 0.9138], ["O", 0.6913, 0.8075, 0.8954], ["Zr", 0.2155, 0.3387, 0.6088], ["O", 0.5978, 0.4064, 0.9504], ["O", 0.1514, 0.4136, 0.945], ["O", 0.1338, 0.4671, 0.8656], ["Zr", 0.4267, 0.8337, 0.5725]]}, "definitions": "The barrier for holes is the channel's valence edge less the insulator's, and that for electrons is the insulator's conduction edge less the channel's. By our own rule, the glass's valence edge passes over one filled level for every 20 anions, which in oxides usually puts it 0.2 to 0.7 eV under the highest, and with nitrogen can put it further. Its conduction edge passes over up to as many empty levels that are spread over fewer than ten atoms.", "run_times": ["r²SCAN and HSE06 on the channel's crystal in our DFT code (8 atoms): 52 s on 16 vCPUs (AMD EPYC).", "melt, quench and vibrations of the glass with PET-MAD, 6 runs (105 atoms): 776 to 2,480 s each on 4 vCPUs (AMD EPYC, Intel Xeon).", "r²SCAN relaxation of the glass in our DFT code, 6 runs (105 atoms): 126 to 591 s each on 16 vCPUs (AMD EPYC, Intel Xeon).", "levels of the glass in our DFT code, once with HSE06 and twice with dielectric-dependent PBE0, 6 runs (105 atoms): 230 to 538 s each on 16 vCPUs (AMD EPYC, Intel Xeon).", "melt and quench of the insulator on the channel with PET-MAD, 10 runs (250 atoms): 624 to 1,853 s each on 16 vCPUs (AMD EPYC, Intel Xeon).", "r²SCAN relaxation of the stack in our DFT code, 10 runs (250 atoms): 372 to 615 s each on 16 vCPUs (AMD EPYC, Intel Xeon)."]}